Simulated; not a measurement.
{"formula": "Bi2(SO4)3", "space_group": "C2/c", "property": "surface energy and band edges", "of": {"face": "(0 0 1)", "termination": "Bi, with O at 0.26 Å beneath it as cut"}, "method": {"name": "r²SCAN on a slab, with HSE06 for the band edges that are marked so", "program": "dft", "known_error": "In our tests on ten faces, ionisation energies were on average 0.4 eV off in HSE06 and 0.8 in r²SCAN, and up to 1.1 and 1.7 too low (MgO), and seven faces' affinities 0.3 and 0.4 eV off on average, and up to 0.9 and 1.2; the surface energy is untested."}, "notes": ["The band edges are the crystal's own, and leave out the face's states in the gap.", "The cut breaks 6.7 Bi–O (2.42 to 2.53 Å) bonds per nm², besides 6.7 Bi–O (2.78 to 2.89 Å) contacts, for the two new faces together.", "The slab is bare and stoichiometric. A learned potential (PET-OMat) chose its cut and starting positions, from which r²SCAN relaxed it, with its middle held. A reconstruction may have been missed.", "The remaining notes are on the crystal's structure and ground state.", "With spin–orbit coupling a gap in r²SCAN is usually too narrow, so it needn't be nearer the real one than the gap without."], "caution": "The crystal's structure or ground state is in some doubt; see the notes after the results.", "structure": {"cell": {"a": 17.426, "b": 6.807, "c": 8.354, "beta": 101.53}, "sites": [["Bi", "8f", 0.1498, 0.1051, 0.0527], ["S", "4e", 0, 0.9295, 0.25], ["S", "8f", 0.189, 0.4088, 0.6937], ["O", "8f", 0.0214, 0.1906, 0.8993], ["O", "8f", 0.0693, 0.0559, 0.2439], ["O", "8f", 0.1425, 0.409, 0.166], ["O", "8f", 0.1517, 0.2544, 0.5847], ["O", "8f", 0.1982, 0.3522, 0.8698], ["O", "8f", 0.2285, 0.056, 0.3261]], "relaxed_in": "r²SCAN", "starting_structure": "a calculated one from the Materials Project", "slab": {"atoms": 102, "thickness_A": 24.6, "surface_cell": {"a": 6.81, "b": 9.35, "gamma": 68.7}}}, "values": {"surface_energy_J_per_m2": 0.33, "ionisation_energy_eV": 7.38, "electron_affinity_eV": 2.34, "ionisation_energy_hse06_eV": 8.14, "electron_affinity_hse06_eV": 2.12, "gap_at_face_eV": 4.76, "empty_surface_states_below_conduction_bottom_eV": 0.28, "tensile_surface_stress_averaged_over_directions_N_per_m": -0.5, "outer_atoms_move_out_from_slab_middle_A": {"Bi": -0.35}}, "ground_state": {"method": "r²SCAN", "program": "dft", "energy_above_hull_meV_per_atom": 0, "magnetic_order": "none"}, "notes_on_the_results": {"notes": ["The values leave out spin–orbit coupling, which takes the crystal's gap from 5.03 to 3.91 eV, and can move both band edges.", "The remaining notes are on the crystal's structure and ground state.", "Learned potentials relaxed some other structures of this formula and put them higher, and DFT didn't calculate them, so one may still be lower.", "Without spin–orbit coupling, a wide gap in r²SCAN of an oxide of Bi is typically within about 10% of the measured edge of absorption."]}, "run_times": {"this_property": ["The learned potential PET-OMat, first guess at the structure, which DFT may not use (34 atoms): 15 s on 4 vCPUs (AMD EPYC).", "The learned potential PET-OMat, screening and relaxations of candidate slabs, 4 runs: from 2.2 min (at most 128 atoms, 1 face) to 21 min (at most 128 atoms, 13 faces) on 16 vCPUs (AMD EPYC), summing to 33 min.", "r²SCAN relaxation in a fixed cell, 6 runs (6 k-points, cell with vacuum): from 2.9 min (68 atoms, 13 steps) to 5.7 min (102 atoms, 10 steps) on 16 vCPUs (AMD EPYC), summing to 24 min.", "r²SCAN single point, 9 runs (cell with vacuum): from 17 s (68 atoms, 9 k-points) to 69 s (102 atoms, 9 k-points) on 16 vCPUs (AMD EPYC), summing to 5.2 min.", "r²SCAN single point, 3 runs (34 atoms): from 14 s (3×3×3 k-mesh) to 23 s (24 k-points) on 4 vCPUs (AMD EPYC), summing to 52 s.", "r²SCAN single point with band energies, 3 runs (102 atoms, cell with vacuum): from 1.8 min (9 k-points, bands at 16 k-points) to 2.5 min (6 k-points, bands at 17 k-points) on 16 vCPUs (AMD EPYC), summing to 6.5 min.", "r²SCAN single point with band energies (34 atoms, 15 k-points, bands at 1 k-point): 11 s on 4 vCPUs (AMD EPYC).", "HSE06 single point with band energies (34 atoms, 15 k-points, bands at 4 k-points): 2.2 min on 16 vCPUs (AMD EPYC).", "HSE06 single point, 3 runs (68 atoms, 4 k-points, cell with vacuum): 15 to 54 min each on 16 vCPUs (AMD EPYC), summing to 2.0 h.", "Together these used 51 vCPU-hours.", "These runs were for 3 cuts of its faces together."]}}